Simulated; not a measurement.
{"material": "PbSnO₃/Sr₀.₅Ca₀.₅ZrO₃ on PbSnO₃(001)", "family": "junctions of perovskite oxides", "design": {"substrate": "PbSnO3", "face": "001", "first": "PbSnO3", "second": "Sr0.5Ca0.5ZrO3"}, "junction": "PbSnO₃/Sr₀.₅Ca₀.₅ZrO₃ on PbSnO₃(001)", "structure": "perovskite", "substrate": "PbSnO₃", "face": "(001)", "method": {"program": "dft", "version": "0.2.0 for most permittivities and relaxations of superlattices", "settings": "PAW at 520 eV. Each layer is relaxed in r²SCAN as a strained bulk crystal. Its band edges are those of a dielectric-dependent hybrid, which is PBE0 with its share of exact exchange set once to the inverse of the layer's electronic permittivity in r²SCAN. r²SCAN adds the shifts from a finer k-mesh and from spin–orbit coupling. The potentials at the atoms of an r²SCAN superlattice line up the two layers, whose middles are held while the interfaces relax, and the barriers are the mean of its two interfaces'."}, "check_against_measurements": {"summary": "The barrier for holes was compared with five measured junctions (Schafranek et al., 2011; Treske et al., 2015; Baniecki et al., 2017; Kim et al., 2019; Hoffmann et al., 2026), which are too few for a verdict. Two of the five are photoemission values that their authors think 0.3 and 0.4 eV too small, and two more junctions were left out since laboratories disagree. Its mean error was 0.58 eV in a value, more than the measured values' mean size of 0.34 eV, and 0.43 eV in a change between two junctions, which beats predicting no change (0.73 eV) only through one of the five. Two barriers calculated as 1.1 eV were measured as 0.16 and 0.30 eV, and one calculated as −0.54 eV as 0.15 eV. HSE06, which hadn't been chosen beforehand, did better on the same five, with 0.37 eV in a value and 0.16 eV in a change. The barrier for electrons did worse than predicting no change, with a mean error of 1.2 eV on six junctions, whose values were derived from valence offsets and gaps, or from tunnelling fits that their authors call underestimates (Kim et al., 2017 and 2019; Cho et al., 2021). Alloys and the gaps are unchecked.", "properties": {"barrier for holes": {"bar": "missed, with too few cases, an error in a change of 0.43 eV, against a bar of 0.35 and 0.73 for predicting no change, and an error in a value of 0.58 eV, against a bar of 0.17", "least_change_taken_as_resolved": "0.75 eV"}}, "failed": {"barrier for electrons": "an error in a change of 0.83 eV, against a bar of 0.13 and 0.27 for predicting no change"}}, "warnings": "An alloy is one small ordered cell, the interfaces are undoped, and the atoms don't vibrate. Whether a layer could be grown, or would relax its strain, separate or take another structure, is untested. Each bulk layer keeps a centre of inversion, so a ferroelectric is calculated unpolarised. The superlattice's free planes can polarise. In five junctions with a titanate, barring their moves in the plane changed the r²SCAN line-up by up to 0.05 eV. Relaxed in the DFT code's r²SCAN, eleven alloys' lattice constants lay from 0.1% below to 0.8% above the interpolated ones, so an alloy's strains can be out by that much. Two B cations in equal amounts are in rock-salt order, whose gap may be far from a random alloy's. The layers share an AO plane at one interface and a BO₂ plane at the other, and the barriers are the mean of the two. Those planes leave no charge even where the cations' valences differ, so any electron gas is left out.", "definitions": "The barrier for electrons is the second layer's conduction edge less the first's, and that for holes is the first's valence edge less the second's. Of the four methods, the last is the result, and the only one that the check against measurements speaks of. The substrate only sets the lattice in the plane. Strain is positive under tension, against a lattice that in an alloy is interpolated linearly between calculated ones.", "barriers_from_the_first_layer_into_the_second_eV": {"r²SCAN": {"electrons": 1.533, "holes": 0.639}, "HSE06": {"electrons": 1.704, "holes": 0.825}, "dielectric-dependent hybrid": {"electrons": 1.889, "holes": 1.106}, "that hybrid with spin–orbit coupling": {"electrons": 1.919, "holes": 1.071}}, "calculated_alignment": "straddling (type I)", "layers": [{"material": "PbSnO₃", "is_an_ordered_model_of_an_alloy": false, "strains_along_the_cell_vectors_in_the_plane_percent": [0.0, 0.0], "principal_strains_in_the_plane_percent": [0.0, 0.0], "strain_along_the_growth_percent": -0.24, "mean_bonds_A": {"Sn–O": 2.066}, "mean_B_O_B_angles_degrees": {"in the plane": 160.4, "across the plane": 159.3}, "electronic_permittivity_r2scan": 5.58, "share_of_exact_exchange": 0.179, "orbitals_of_the_edges_r2scan": {"valence": {"O 2p": 0.794, "Pb 6s": 0.194, "Pb 6p": 0.005}, "conduction": {"O 2s": 0.125, "O 2p": 0.263, "Sn 5s": 0.56, "Pb 6s": 0.045, "Pb 6p": 0.006}}, "gap_eV": {"r²SCAN": 2.191, "HSE06": 2.878, "dielectric-dependent hybrid": 3.022, "that hybrid with spin–orbit coupling": 3.003}, "structure_before_relaxing_A": {"symbols": ["O", "O", "O", "O", "O", "O", "O", "O", "O", "O", "O", "O", "Sn", "Sn", "Sn", "Sn", "Pb", "Pb", "Pb", "Pb"], "cell": [[5.759, 0.0, 0.0], [0.0, 5.759, 0.0], [0.0, 0.0, 8.144]], "positions": [[1.295775, 1.583725, -0.203611], [4.175275, 1.295775, 0.203611], [1.583725, 4.463225, -0.203611], [4.463225, 4.175275, 0.203611], [0.287934, 0.0, 2.036], [2.591566, 2.8795, 2.036], [1.295775, 1.583725, 4.275611], [4.175275, 1.295775, 3.868389], [1.583725, 4.463225, 4.275611], [4.463225, 4.175275, 3.868389], [-0.287934, 0.0, 6.108], [3.167434, 2.8795, 6.108], [0.0, 0.0, 0.0], [2.8795, 2.8795, 0.0], [0.0, 0.0, 4.072], [2.8795, 2.8795, 4.072], [2.8795, 0.0, 2.036], [0.0, 2.8795, 2.036], [2.8795, 0.0, 6.108], [0.0, 2.8795, 6.108]]}, "structure_after_relaxing_A": {"symbols": ["O", "O", "O", "O", "O", "O", "O", "O", "O", "O", "O", "O", "Sn", "Sn", "Sn", "Sn", "Pb", "Pb", "Pb", "Pb"], "cell": [[5.759, 0.0, 0.0], [0.0, 5.759, 0.0], [0.0, 0.0, 8.124748]], "positions": [[1.300225, 1.57681, 7.831419], [4.179725, 1.30269, 0.293329], [1.579275, 4.45631, 7.831419], [4.458775, 4.18219, 0.293329], [0.369822, 0.029134, 2.031187], [2.509678, 2.908634, 2.031187], [1.300225, 1.57681, 4.355703], [4.179725, 1.30269, 3.769045], [1.579275, 4.45631, 4.355703], [4.458775, 4.18219, 3.769045], [5.389178, -0.029134, 6.093561], [3.249322, 2.850366, 6.093561], [0.0, -0.0, 0.0], [2.8795, 2.8795, 0.0], [0.0, -0.0, 4.062374], [2.8795, 2.8795, 4.062374], [2.92934, -0.06949, 2.031187], [-0.04984, 2.81001, 2.031187], [2.82966, 0.06949, 6.093561], [0.04984, 2.94899, 6.093561]]}}, {"material": "Sr₀.₅Ca₀.₅ZrO₃", "is_an_ordered_model_of_an_alloy": true, "strains_along_the_cell_vectors_in_the_plane_percent": [0.3, 0.3], "principal_strains_in_the_plane_percent": [0.3, 0.3], "strain_along_the_growth_percent": -0.01, "mean_bonds_A": {"Zr–O": 2.104}, "mean_B_O_B_angles_degrees": {"in the plane": 150.9, "across the plane": 150.0}, "electronic_permittivity_r2scan": 4.26, "share_of_exact_exchange": 0.235, "orbitals_of_the_edges_r2scan": {"valence": {"O 2p": 0.975, "Ca 4s": 0.006}, "conduction": {"O 2p": 0.03, "Zr 4d": 0.969}}, "gap_eV": {"r²SCAN": 4.363, "HSE06": 5.407, "dielectric-dependent hybrid": 6.016, "that hybrid with spin–orbit coupling": 5.992}, "structure_before_relaxing_A": {"symbols": ["O", "O", "O", "O", "O", "O", "O", "O", "O", "O", "O", "O", "Zr", "Zr", "Zr", "Zr", "Sr", "Ca", "Sr", "Ca"], "cell": [[5.759, 0.0, 0.0], [0.0, 5.759, 0.0], [0.0, 0.0, 8.10561]], "positions": [[1.295775, 1.583725, -0.202651], [4.175275, 1.295775, 0.202651], [1.583725, 4.463225, -0.202651], [4.463225, 4.175275, 0.202651], [0.287935, 0.0, 2.026402], [2.591565, 2.8795, 2.026402], [1.295775, 1.583725, 4.255456], [4.175275, 1.295775, 3.850154], [1.583725, 4.463225, 4.255456], [4.463225, 4.175275, 3.850154], [-0.287935, 0.0, 6.079207], [3.167435, 2.8795, 6.079207], [0.0, 0.0, 0.0], [2.8795, 2.8795, 0.0], [0.0, 0.0, 4.052805], [2.8795, 2.8795, 4.052805], [2.8795, 0.0, 2.026402], [0.0, 2.8795, 2.026402], [2.8795, 0.0, 6.079207], [0.0, 2.8795, 6.079207]]}, "structure_after_relaxing_A": {"symbols": ["O", "O", "O", "O", "O", "O", "O", "O", "O", "O", "O", "O", "Zr", "Zr", "Zr", "Zr", "Sr", "Ca", "Sr", "Ca"], "cell": [[5.759, 0.0, 0.0], [0.0, 5.759, 0.0], [0.0, 0.0, 8.119471]], "positions": [[1.168863, 1.712262, 7.675347], [4.058785, 1.180298, 0.294481], [1.700215, 4.578702, 7.82499], [4.590137, 4.046738, 0.444124], [0.448803, 0.278024, 2.029868], [2.320898, 2.932689, 2.029868], [1.168863, 1.712262, 4.50386], [4.058785, 1.180298, 3.765254], [1.700215, 4.578702, 4.354217], [4.590137, 4.046738, 3.615611], [5.310197, -0.278024, 6.089603], [3.438102, 2.826311, 6.089603], [0.0, -0.0, -0.0], [2.8795, 2.8795, -0.0], [0.0, -0.0, 4.059736], [2.8795, 2.8795, 4.059736], [2.914158, -0.205187, 2.029868], [-0.033587, 2.664509, 2.029868], [2.844842, 0.205187, 6.089603], [0.033587, 3.094491, 6.089603]]}}], "superlattice": {"thicknesses_A": {"PbSnO₃": 22.3, "Sr₀.₅Ca₀.₅ZrO₃": 26.4}, "atoms_held": [1, 3, 6, 8, 11, 14, 17, 20, 23, 26, 29, 31, 34, 36, 39, 42, 45, 48, 51, 53, 56, 59, 63, 66, 70, 73, 76, 79, 82, 85, 89, 92, 95, 98, 102, 105, 108, 111, 115, 118], "structure_before_relaxing_A": {"symbols": ["O", "O", "O", "O", "O", "O", "O", "O", "O", "O", "O", "O", "O", "O", "O", "O", "O", "O", "O", "O", "O", "O", "O", "O", "O", "O", "O", "O", "O", "O", "O", "O", "O", "Sn", "Sn", "Sn", "Sn", "Sn", "Sn", "Sn", "Sn", "Sn", "Sn", "Sn", "Pb", "Pb", "Pb", "Pb", "Pb", "Pb", "Pb", "Pb", "Pb", "Pb", "Pb", "O", "O", "O", "O", "O", "O", "O", "O", "O", "O", "O", "O", "O", "O", "O", "O", "O", "O", "O", "O", "O", "O", "O", "O", "O", "O", "O", "O", "O", "O", "O", "O", "O", "O", "O", "O", "O", "O", "O", "Zr", "Zr", "Zr", "Zr", "Zr", "Zr", "Zr", "Zr", "Zr", "Zr", "Zr", "Zr", "Zr", "Sr", "Sr", "Sr", "Ca", "Ca", "Ca", "Sr", "Sr", "Sr", "Sr", "Ca", "Ca", "Ca"], "cell": [[5.759, 0.0, 0.0], [0.0, 5.759, 0.0], [0.0, 0.0, 48.731338]], "positions": [[1.300225, 1.57681, 48.438009], [1.300225, 1.57681, 7.831419], [1.300225, 1.57681, 15.956167], [4.179725, 1.30269, 8.418077], [4.179725, 1.30269, 16.542825], [1.579275, 4.45631, 48.438009], [1.579275, 4.45631, 7.831419], [1.579275, 4.45631, 15.956167], [4.458775, 4.18219, 8.418077], [4.458775, 4.18219, 16.542825], [0.369822, 0.029134, 2.031187], [0.369822, 0.029134, 10.155935], [0.369822, 0.029134, 18.280683], [2.509678, 2.908634, 2.031187], [2.509678, 2.908634, 10.155935], [2.509678, 2.908634, 18.280683], [1.300225, 1.57681, 4.355703], [1.300225, 1.57681, 12.480451], [1.300225, 1.57681, 20.605199], [4.179725, 1.30269, 3.769045], [4.179725, 1.30269, 11.893793], [4.179725, 1.30269, 20.018541], [1.579275, 4.45631, 4.355703], [1.579275, 4.45631, 12.480451], [1.579275, 4.45631, 20.605199], [4.458775, 4.18219, 3.769045], [4.458775, 4.18219, 11.893793], [4.458775, 4.18219, 20.018541], [5.389178, 5.729866, 6.093561], [5.389178, 5.729866, 14.218309], [3.249322, 2.850366, 6.093561], [3.249322, 2.850366, 14.218309], [3.249322, 2.850366, 22.343057], [0.0, 0.0, 0.0], [0.0, 0.0, 8.124748], [0.0, 0.0, 16.249496], [2.8795, 2.8795, 8.124748], [2.8795, 2.8795, 16.249496], [0.0, 0.0, 4.062374], [0.0, 0.0, 12.187122], [0.0, 0.0, 20.31187], [2.8795, 2.8795, 4.062374], [2.8795, 2.8795, 12.187122], [2.8795, 2.8795, 20.31187], [2.92934, 5.68951, 2.031187], [2.92934, 5.68951, 10.155935], [2.92934, 5.68951, 18.280683], [5.70916, 2.81001, 2.031187], [5.70916, 2.81001, 10.155935], [5.70916, 2.81001, 18.280683], [2.82966, 0.06949, 6.093561], [2.82966, 0.06949, 14.218309], [0.04984, 2.94899, 6.093561], [0.04984, 2.94899, 14.218309], [0.04984, 2.94899, 22.343057], [1.168863, 1.712262, 23.928801], [1.168863, 1.712262, 32.048272], [1.168863, 1.712262, 40.167743], [4.058785, 1.180298, 24.667406], [4.058785, 1.180298, 32.786877], [4.058785, 1.180298, 40.906348], [4.058785, 1.180298, 0.294481], [1.700215, 4.578702, 24.078444], [1.700215, 4.578702, 32.197915], [1.700215, 4.578702, 40.317386], [4.590137, 4.046738, 24.817049], [4.590137, 4.046738, 32.93652], [4.590137, 4.046738, 41.055991], [4.590137, 4.046738, 0.444124], [0.448803, 0.278024, 26.402793], [0.448803, 0.278024, 34.522264], [0.448803, 0.278024, 42.641735], [2.320898, 2.932689, 26.402793], [2.320898, 2.932689, 34.522264], [2.320898, 2.932689, 42.641735], [1.168863, 1.712262, 28.876785], [1.168863, 1.712262, 36.996256], [1.168863, 1.712262, 45.115727], [4.058785, 1.180298, 28.138179], [4.058785, 1.180298, 36.25765], [4.058785, 1.180298, 44.377121], [1.700215, 4.578702, 28.727142], [1.700215, 4.578702, 36.846613], [1.700215, 4.578702, 44.966084], [4.590137, 4.046738, 27.988536], [4.590137, 4.046738, 36.108007], [4.590137, 4.046738, 44.227478], [5.310197, 5.480976, 22.343057], [5.310197, 5.480976, 30.462528], [5.310197, 5.480976, 38.581999], [5.310197, 5.480976, 46.70147], [3.438102, 2.826311, 30.462528], [3.438102, 2.826311, 38.581999], [3.438102, 2.826311, 46.70147], [0.0, 0.0, 24.372925], [0.0, 0.0, 32.492396], [0.0, 0.0, 40.611867], [2.8795, 2.8795, 24.372925], [2.8795, 2.8795, 32.492396], [2.8795, 2.8795, 40.611867], [2.8795, 2.8795, -0.0], [0.0, 0.0, 28.432661], [0.0, 0.0, 36.552132], [0.0, 0.0, 44.671603], [2.8795, 2.8795, 28.432661], [2.8795, 2.8795, 36.552132], [2.8795, 2.8795, 44.671603], [2.914158, 5.553813, 26.402793], [2.914158, 5.553813, 34.522264], [2.914158, 5.553813, 42.641735], [5.725413, 2.664509, 26.402793], [5.725413, 2.664509, 34.522264], [5.725413, 2.664509, 42.641735], [2.844842, 0.205187, 22.343057], [2.844842, 0.205187, 30.462528], [2.844842, 0.205187, 38.581999], [2.844842, 0.205187, 46.70147], [0.033587, 3.094491, 30.462528], [0.033587, 3.094491, 38.581999], [0.033587, 3.094491, 46.70147]]}, "structure_after_relaxing_A": {"symbols": ["O", "O", "O", "O", "O", "O", "O", "O", "O", "O", "O", "O", "O", "O", "O", "O", "O", "O", "O", "O", "O", "O", "O", "O", "O", "O", "O", "O", "O", "O", "O", "O", "O", "Sn", "Sn", "Sn", "Sn", "Sn", "Sn", "Sn", "Sn", "Sn", "Sn", "Sn", "Pb", "Pb", "Pb", "Pb", "Pb", "Pb", "Pb", "Pb", "Pb", "Pb", "Pb", "O", "O", "O", "O", "O", "O", "O", "O", "O", "O", "O", "O", "O", "O", "O", "O", "O", "O", "O", "O", "O", "O", "O", "O", "O", "O", "O", "O", "O", "O", "O", "O", "O", "O", "O", "O", "O", "O", "O", "Zr", "Zr", "Zr", "Zr", "Zr", "Zr", "Zr", "Zr", "Zr", "Zr", "Zr", "Zr", "Zr", "Sr", "Sr", "Sr", "Ca", "Ca", "Ca", "Sr", "Sr", "Sr", "Sr", "Ca", "Ca", "Ca"], "cell": [[5.759, 0.0, 0.0], [0.0, 5.759, 0.0], [0.0, 0.0, 48.731338]], "positions": [[1.203291, 1.63111, 48.313644], [1.300225, 1.57681, 7.831419], [1.303852, 1.572779, 15.946671], [4.179725, 1.30269, 8.418077], [4.186264, 1.309524, 16.537399], [1.587592, 4.482312, 48.374802], [1.579275, 4.45631, 7.831419], [1.572411, 4.449816, 15.953297], [4.458775, 4.18219, 8.418077], [4.462137, 4.179438, 16.537987], [0.380848, 0.011674, 2.016696], [0.369822, 0.029134, 10.155935], [0.364897, 0.058386, 18.275615], [2.556346, 2.823672, 2.048171], [2.509678, 2.908634, 10.155935], [2.499829, 2.860684, 18.271706], [1.319057, 1.556525, 4.380013], [1.300225, 1.57681, 12.480451], [1.293676, 1.576372, 20.629267], [4.185424, 1.292737, 3.774296], [4.179725, 1.30269, 11.893793], [4.139457, 1.270943, 20.041818], [1.579319, 4.448595, 4.35448], [1.579275, 4.45631, 12.480451], [1.59965, 4.483241, 20.598696], [4.478186, 4.169167, 3.762573], [4.458775, 4.18219, 11.893793], [4.455119, 4.179871, 19.985847], [5.391243, 5.7158, 6.092833], [5.389178, 5.729866, 14.218309], [3.25515, 2.852031, 6.095168], [3.249322, 2.850366, 14.218309], [3.227087, 2.824896, 22.318158], [-0.005659, 0.005427, -0.035062], [0.0, 0.0, 8.124748], [0.00024, -0.001437, 16.245708], [2.8795, 2.8795, 8.124748], [2.878504, 2.883329, 16.245179], [0.010912, 0.001643, 4.058664], [0.0, 0.0, 12.187122], [-0.003535, -0.014201, 20.303495], [2.880288, 2.880356, 4.070287], [2.8795, 2.8795, 12.187122], [2.874769, 2.899284, 20.296575], [2.935373, 5.76543, 2.052908], [2.92934, 5.68951, 10.155935], [2.929218, 5.72742, 18.283126], [5.700121, 2.864334, 2.030947], [5.70916, 2.81001, 10.155935], [5.706851, 2.798502, 18.259513], [2.829841, 0.072064, 6.098105], [2.82966, 0.06949, 14.218309], [0.051636, 2.955473, 6.095771], [0.04984, 2.94899, 14.218309], [0.061354, 2.889102, 22.313502], [1.215014, 1.68355, 24.073714], [1.168863, 1.712262, 32.048272], [1.169248, 1.71141, 40.161323], [4.105684, 1.218545, 24.678459], [4.058785, 1.180298, 32.786877], [4.056343, 1.18144, 40.902335], [4.089564, 1.180121, 0.217758], [1.754533, 4.62435, 24.143901], [1.700215, 4.578702, 32.197915], [1.697463, 4.579296, 40.314936], [4.590857, 4.063505, 24.830681], [4.590137, 4.046738, 32.93652], [4.587353, 4.049203, 41.060735], [4.549554, 4.094908, 0.253198], [0.438235, 0.259244, 26.416516], [0.448803, 0.278024, 34.522264], [0.446645, 0.287873, 42.63985], [2.329349, 2.940175, 26.41751], [2.320898, 2.932689, 34.522264], [2.314763, 2.933384, 42.63547], [1.173109, 1.70997, 28.874766], [1.168863, 1.712262, 36.996256], [1.14863, 1.738151, 45.109682], [4.063552, 1.181128, 28.147863], [4.058785, 1.180298, 36.25765], [4.050204, 1.187689, 44.365318], [1.704866, 4.578658, 28.742426], [1.700215, 4.578702, 36.846613], [1.709834, 4.600644, 44.93874], [4.598712, 4.039376, 27.996558], [4.590137, 4.046738, 36.108007], [4.585602, 4.055368, 44.245548], [5.377725, 5.748483, 22.321584], [5.306766, 5.477771, 30.46775], [5.310197, 5.480976, 38.581999], [5.328198, 5.523814, 46.692961], [3.44281, 2.82447, 30.467958], [3.438102, 2.826311, 38.581999], [3.404677, 2.81363, 46.693045], [0.013661, -0.036568, 24.392718], [0.0, 0.0, 32.492396], [-0.001755, 0.002947, 40.610697], [2.886617, 2.882412, 24.40675], [2.8795, 2.8795, 32.492396], [2.877354, 2.880277, 40.607831], [2.8639, 2.89829, -0.032593], [0.000551, -0.005951, 28.442887], [0.0, 0.0, 36.552132], [-0.00097, 0.010301, 44.666926], [2.887453, 2.885445, 28.443964], [2.8795, 2.8795, 36.552132], [2.862815, 2.878776, 44.658265], [2.912126, 5.578002, 26.405001], [2.914158, 5.553813, 34.522264], [2.911383, 5.55394, 42.637991], [5.735682, 2.636629, 26.409354], [5.725413, 2.664509, 34.522264], [5.717165, 2.669413, 42.652621], [2.850722, 0.159369, 22.300536], [2.846219, 0.209571, 30.468043], [2.844842, 0.205187, 38.581999], [2.843686, 0.185681, 46.700994], [0.03737, 3.093675, 30.462896], [0.033587, 3.094491, 38.581999], [0.008689, 3.105692, 46.72888]]}}, "run_times": ["r²SCAN relaxation of a strained layer in the DFT code, 4 runs (20 atoms): 37 to 64 s each on 16 vCPUs (AMD EPYC, Intel Xeon).", "r²SCAN bands and permittivity of a strained layer in the DFT code, 2 runs (20 atoms): 135 to 228 s each on 16 vCPUs (AMD EPYC, Intel Xeon).", "r²SCAN, HSE06, dielectric-dependent hybrid and spin–orbit levels of a strained layer in the DFT code, 2 runs (20 atoms): 130 to 162 s each on 16 vCPUs (AMD EPYC, Intel Xeon).", "r²SCAN relaxation of the superlattice (120 atoms): 223 s on 16 vCPUs (Intel Xeon)."]}